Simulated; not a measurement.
{"property": "binding energies and charge levels of a defect pair", "host": "wurtzite GaN", "formula": "GaN", "space_group": "P6_3mc", "defect": "B on a site of Ga next to an interstitial H", "symbol": "B_Ga–H_i", "method": "The defects' values and the gaps are calculated by DFT, and not measured. The main ones are the hybrid HSE06's, with r²SCAN's beside them where those were obtained. The program is the DFT code, a plane-wave PAW code, at 420 eV, with one mean-value k-point in each supercell. In every functional the cell is held at r²SCAN's lattice, and the host's sites and the distances between them are r²SCAN's. At each charge r²SCAN relaxed many starts in the small cell (sites, bonds made or broken, spins and random moves), and the best of those in the main cell. HSE06 then relaxed the best few at the charges that might be stable, with further starts where a carrier might settle on one atom. Charged cells have Kumagai and Oba's correction (Phys. Rev. B 89, 195205), by our own code, with the static permittivity. Band edges are the perfect crystal's in the same functional, a hybrid's from a coarse mesh plus r²SCAN's change to a fine one, and they aren't shifted to the measured gap. As a check of the size, r²SCAN's lowest structures were relaxed again in the large cell. There is no spin–orbit coupling, dispersion term or vibrational energy. Each run's spin is collinear and fixed. Open shells with no net spin were tried only on dangling bonds in a covalent crystal, or where some moments had turned over by themselves. Holes on separate anions were mostly tried only with parallel spins, so their net spin is undecided.", "known_error": "Against 60 measured levels of pairs, most of them in Si and none a deep one in an oxide, this method's HSE06 missed by 0.09 eV on average and by at most 0.42, so close levels or spins may be in the wrong order, and 14 of the 60 came out metastable or at or beyond a band's edge. Against 18 measured binding energies HSE06 missed by 0.21 eV on average and by at most 0.74, nearly always binding too strongly. Other functionals' values weren't checked against measurements. Levels in wide-gap oxides and nitrides are probably less sure, since they move with the share of exact exchange. The large cell moved about 95% of r²SCAN's levels and bindings by 0.09 eV or less, though it tends to move a layered host's further. Searching 61 defects again, with three times the random moves, found a lower state in HSE06 for 5 of them, by 0.2 to 0.5 eV, and at 7 of 183 stable charges.", "definitions": "The two parts are nearest neighbours of their kinds of site, and an interstitial lies beside its partner or on an atom beside it. A binding energy is the separate parts' energy less the pair's, so it's positive where they attract. At a fixed charge the parts share it in the cheapest way that their counted states allow, which may leave a hole (h⁺) or an electron (e⁻) to the crystal. At a given Fermi level each has its own stable charge, and electrons come and go at that level. A neutral defect is the lowest of its neutral state and its charged ones with their carriers given to the crystal, at the band's edge or self-trapped. Each charge has the lowest sites, shape and spin that were found for it, so a level may join states on unlike sites. Levels are thermodynamic. Stable charges, structures and unlabelled values are HSE06's. A level at or just beyond an edge is of a localised state, and may lie inside the real gap, above all where HSE06's is too narrow. Another functional's values are for the same charges, from its own valence band, and may lie outside its own gap. They're left out where no such state was obtained in it, or its lowest isn't counted. A state isn't counted if a carrier has over 30% of its weight spread on the far half of the atoms, so shallow, hydrogen-like levels are missing, and such a donor or acceptor shows as charged across the gap. Nor is one in which the host breaks down at an extreme charge, by joining its anions with more holes than the parts bring or by further atoms leaving their sites, though most that have a milder charge's shape do count, as do most pairs with v_O at +2. Such states weren't searched in full. A state's energy is its cell's less the perfect cell's, with its electrons exchanged at the valence band's top and no reservoir for its atoms. Its nearest atoms are in Å from its middle. An atom's moment is the spin in its share of the cell, which can be a neighbour's dangling bond's. A small v is a vacancy.", "notes_with_values_in_HSE06_unless_they_name_another_method": [], "band_gap_eV": {"HSE06": 3.2, "r2SCAN": 2.35}, "binding_energies": {"at_fixed_charge": [{"reaction": "B_Ga(0) + H_i(+1) → B_Ga–H_i(+1)", "binding_eV": {"HSE06": 1.47, "r2SCAN": 1.46, "r2SCAN_in_the_large_cell": 1.46}}], "by_fermi_level_in_HSE06": [{"fermi_level": "the valence band's top", "reaction": "B_Ga(+1) + H_i(+1) + e⁻ → B_Ga–H_i(+1)", "binding_eV": {"HSE06": 1.42}}, {"fermi_level": "mid-gap", "reaction": "B_Ga(0) + H_i(+1) → B_Ga–H_i(+1)", "binding_eV": {"HSE06": 1.47}}, {"fermi_level": "the conduction band's bottom", "reaction": "B_Ga(0) + H_i(-1) → B_Ga–H_i(+1) + 2 e⁻", "binding_eV": {"HSE06": 0.74}}], "between_neutral_defects_in_HSE06": {"binding_eV": {"HSE06": 1.47}, "with_their_carriers_in_the_crystal": ["B_Ga–H_i(+1)", "H_i(+1)"]}}, "stable_charges_in_HSE06": [1], "charge_transition_levels": [], "parts_alone": {"B_Ga": {"stable_charges_in_HSE06": [1, 0], "charge_transition_levels": [{"transition": "(+1/0)", "above_valence_band_eV": {"HSE06": 0.04, "r2SCAN": -0.42, "r2SCAN_in_the_large_cell": -0.44}, "below_conduction_band_in_HSE06_eV": 3.15}]}, "H_i": {"stable_charges_in_HSE06": [1, -1], "charge_transition_levels": [{"transition": "(+1/-1)", "above_valence_band_eV": {"HSE06": 2.83, "r2SCAN": 2.22, "r2SCAN_in_the_large_cell": 2.22}, "below_conduction_band_in_HSE06_eV": 0.37}], "levels_of_metastable_charges_between": [{"transition": "(0/-1)", "above_valence_band_eV": {"HSE06": 2.01, "r2SCAN": 1.48}, "below_conduction_band_in_HSE06_eV": 1.18}]}}, "states": [{"method": "HSE06", "charge": 1, "stable_for_fermi_levels_eV": [0.0, 3.2], "net_spin_μB": 0, "structure": "One B lies 0.62 Å from a 4-fold site of Ga, with 3 N at 1.52 Å and 1 H at 1.83 Å. One H lies between the sites, with 1 N at 1.01 Å. Those two atoms are 1.83 Å apart.", "energy_eV": {"HSE06": 3609.99}, "of_which_Kumagai_Oba_correction_eV": 0.091, "nearest_atoms": ["B -0.73 -0.43 0.33", "H 0.73 0.43 -0.33", "N 1.57 0.91 -0.62", "N -1.65 0.56 -0.37", "N -0.33 -1.72 -0.37", "N -0.36 -0.21 1.79", "Ga 1.42 0.82 -2.56", "Ga 1.40 2.70 0.10", "Ga 3.04 -0.14 0.10"]}, {"method": "HSE06", "charge": 0, "stable_for_fermi_levels_eV": null, "net_spin_μB": 1, "structure": "One H lies between the sites, with 1 N at 1.11 Å. One B lies 0.40 Å from a 4-fold site of Ga, with 1 H at 1.57 Å and 3 N at 1.59 to 1.60 Å. Those two atoms are 1.57 Å apart. Its largest moments, in μB, are 0.33 on B, 0.20 on H and 0.16 on N.", "energy_eV": {"HSE06": 3613.912}, "of_which_Kumagai_Oba_correction_eV": 0}, {"method": "HSE06", "charge": -1, "stable_for_fermi_levels_eV": null, "net_spin_μB": 0, "structure": "One H lies between the sites, with 1 B at 1.17 Å and 4 N at 1.95 to 2.25 Å. One B lies on a 4-fold site of Ga, with 1 H at 1.17 Å and 3 N at 1.65 Å. Those two atoms are 1.17 Å apart. Of the host's other atoms, these have drawn together: Ga–N from 3.23 to 2.13 Å.", "energy_eV": {"HSE06": 3616.832}, "of_which_Kumagai_Oba_correction_eV": 0.244}], "search": {"charges_tried": [-1, 0, 1, 2, 3], "r2SCAN_relaxations_in_the_small_cell": 289, "r2SCAN_relaxations_in_the_main_cell": 24, "HSE06_relaxations": 7}, "host_crystal": {"lattice": "relaxed in r²SCAN", "primitive_cell_Å": ["3.1830 0.0000 0.0000", "-1.5915 2.7566 0.0000", "0.0000 0.0000 5.1833"], "atoms_Å": ["Ga 0.0000 1.8377 0.0001", "Ga 1.5915 0.9189 2.5917", "N 0.0000 1.8377 1.9530", "N 1.5915 0.9189 4.5447"], "static_permittivity_in_r2SCAN_xx_yy_zz": [9.6, 9.6, 10.6], "supercells": {"small": {"atoms": 72, "nearest_image_Å": 9.9}, "main": {"atoms": 156, "nearest_image_Å": 12.6, "matrix": [[3, -1, 1], [-2, -3, 2], [1, -2, -2]], "k_point": [0.23, 0.27, 0.25]}, "large": {"atoms": 312, "nearest_image_Å": 16.4}}}, "run_times": ["search of many r²SCAN relaxations, four at a time, in the small cell, 8 runs (72 to 73 atoms): 635 to 1,285 s each on 16 vCPUs (AMD EPYC).", "r²SCAN relaxation, in the main cell, 25 runs: 49 to 326 s each on 8 vCPUs (AMD EPYC, Intel Xeon).", "HSE06 band edges, in the primitive cell (4 atoms): 11 s on 32 vCPUs (AMD EPYC).", "r²SCAN band edges, in the primitive cell, 2 runs (4 atoms): 6 to 9 s each on 32 vCPUs (AMD EPYC).", "HSE06 relaxation, in the main cell, 8 runs: 6 to 16 s each on one H100.", "r²SCAN relaxation, in the large cell: 58 s on 32 vCPUs (AMD EPYC).", "r²SCAN relaxation, in the large cell: 6 s on one H100."]}